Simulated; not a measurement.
{"formula": "Ca2Rh2Zn15", "space_group": "R-3m", "property": "plasma frequency and Fermi velocity", "method": {"name": "r²SCAN", "program": "The DFT code and BoltzTraP2 26.3.1", "known_error": "In our tests on 28 metals, its plasma frequencies missed the measured ones by 13% in the median and were mostly too high, most of all in the magnets Fe and FeSn, at 1.7 and 2.6 times the measured."}, "notes": ["BoltzTraP2 interpolated the bands from 552 irreducible k-points. The sums over the Fermi surface are at 300 K, without spin–orbit coupling. The plasma frequency is Drude's, unscreened. All electrons are taken to have one mean free path λ, which isn't calculated. Correlations that make electrons heavier are left out."], "values": {"plasma_frequency_eV": 3.78, "rms_fermi_velocity_1e5_m_per_s": 4.54, "resistivity_times_mean_free_path_1e-16_ohm_m2": 17.0, "lowest_plasma_frequency_eV": 3.56, "highest_plasma_frequency_eV": 4.18, "resistivity_times_mean_free_path_along_best_axis_1e-16_ohm_m2": 14.3, "resistivity_times_mean_free_path_along_worst_axis_1e-16_ohm_m2": 18.7}, "structure": {"cell": {"a": 8.938, "c": 12.87}, "sites": [["Ca", "6c", 0, 0, 0.3367], ["Rh", "6c", 0, 0, 0.1069], ["Zn", "9d", 0.5, 0, 0.5], ["Zn", "18f", 0.2828, 0, 0], ["Zn", "18h", 0.1651, 0.8349, 0.1822]], "relaxed_in": "r²SCAN", "starting_structure": "a calculated one from the Alexandria database"}, "ground_state": {"method": "r²SCAN", "program": "dft", "energy_above_hull_meV_per_atom": 41, "magnetic_order": "none"}, "notes_on_the_results": {"notes": ["The plasma frequency is 3.56 eV in the ab plane and 4.18 along c, with a root mean square of 3.78. On their own k-mesh, these sums have 0.41 states per eV and atom at the Fermi level.", "The resistivity times λ is 18.7 × 10⁻¹⁶ Ω m² in the ab plane and 14.3 along c, with a harmonic mean of 17.0."]}, "run_times": {"this_property": ["r²SCAN single point with band energies, 7 runs (19 atoms, 175 k-points): from 9 s (bands at 44 k-points) to 73 s (bands at 266 k-points) on 16 vCPUs, summing to 5.2 min.", "BoltzTraP2, band interpolation and Boltzmann transport, 4 runs (19 atoms, 9 bands): from 3 s (44 irreducible k-points) to 5 s (552 irreducible k-points) on 4 vCPUs (Intel Xeon), summing to 15 s.", "Together these used 85 vCPU-minutes."]}}